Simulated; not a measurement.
{"formula": "ThZn2", "space_group": "P6/mmm", "property": "phonon spectrum", "method": {"name": "harmonic phonons by finite displacements in r²SCAN", "program": "Our DFT code for the forces and phonopy 4.13 for the interpolation, with our own scripts for the force constants and sums", "known_error": "In our tests of r²SCAN, 11 of 136 crystals with a measured structure had an imaginary mode, and in 7 crystals whose lowest mode was at 20i to 73i cm⁻¹, VASP's lay within 9 cm⁻¹ of it."}, "notes": ["The force constants are from frozen waves at 12 distinct wavevectors, on a superlattice that is at least 14 Å across.", "The electrons are smeared by 0.15 eV, which weakens any anomaly that comes from the Fermi surface.", "The zone's boundary is listed only where a wave doubles the cell.", "In a metal an imaginary mode can depend on the functional: in our test on a compound without moments, one of about 70i cm⁻¹ in r²SCAN was a real 75 in PBEsol.", "The k-points can move a metal's low modes far: in our tests a denser mesh raised one by half in one metal, and made a large imaginary one real in another.", "The dispersion's lines are in the reciprocal axes of the conventional cell, and run from Γ up to the wave that doubles the primitive cell. A point with * is interpolated, which is least sure for the lowest branches, and can make a real mode imaginary.", "A negative frequency is an imaginary one.", "The vibrations are calculated without spin–orbit coupling, which can shift them with such heavy atoms.", "The remaining notes are on the crystal's structure and ground state.", "A real form can lie above another if it is made at high pressure or temperature. DFT can also misrank two forms, as r²SCAN puts rutile above anatase, and hcp Co above bcc."], "caution": "Some of these results are doubtful; see the notes after them.", "values": {"has_imaginary_modes": true, "most_imaginary_frequency_cm-1": -100, "most_imaginary_at": "A", "highest_frequency_cm-1": 197, "optical_frequencies_at_gamma_cm-1": [111, 112, 136, 136, 190, 190], "frequencies_at_zone_boundary_cm-1": {"A": [-100, 69, 69, 76, 101, 116, 116, 192, 192], "L": [-40, -37, 64, 76, 95, 122, 149, 172, 188], "M": [69, 69, 70, 98, 108, 121, 155, 166, 191]}, "dispersion_cm-1": {"(ζ, 0, 0)": {"ζ = 0": [0, 0, 0, 111, 112, 136, 136, 190, 190], "ζ = 1/8*": [21, 25, 42, 110, 111, 131, 133, 189, 190], "ζ = 1/4": [43, 47, 68, 105, 109, 127, 127, 184, 191], "ζ = 3/8*": [61, 63, 71, 101, 108, 123, 142, 175, 191], "ζ = 1/2": [69, 69, 70, 98, 108, 121, 155, 166, 191]}, "(ζ, ζ, 0)": {"ζ = 0": [0, 0, 0, 111, 112, 136, 136, 190, 190], "ζ = 1/6*": [49, 50, 73, 104, 108, 127, 128, 182, 190], "ζ = 1/4": [59, 69, 70, 103, 106, 127, 144, 171, 190], "ζ = 1/3*": [63, 63, 74, 104, 104, 129, 158, 158, 190], "ζ = 1/2": [69, 69, 70, 98, 108, 121, 155, 166, 191]}, "(0, 0, ζ)": {"ζ = 0": [0, 0, 0, 111, 112, 136, 136, 190, 190], "ζ = 1/8*": [21, 21, 33, 107, 111, 133, 133, 191, 191], "ζ = 1/4": [43, 43, 60, 78, 107, 126, 126, 192, 192], "ζ = 3/8*": [-65, 61, 61, 76, 101, 119, 119, 192, 192], "ζ = 1/2": [-100, 69, 69, 76, 101, 116, 116, 192, 192]}}, "density_of_states": {"bin_width_cm-1": 10, "percent_of_modes": [0, 1, 2, 2, 3, 4, 10, 9, 4, 8, 7, 1, 12, 3, 4, 2, 2, 4, 4, 11], "percent_imaginary": 4.8}, "mean_frequency_cm-1": null, "zero_point_energy_meV_per_atom": null, "vibrational_entropy_J_per_K_mol_atoms": null, "isochoric_heat_capacity_J_per_K_mol_atoms": null}, "structure": {"cell": {"a": 4.52, "c": 3.633}, "sites": [["Th", "1a", 0, 0, 0], ["Zn", "2d", "1/3", "2/3", 0.5]], "relaxed_in": "r²SCAN", "starting_structure": "a measured one from the Crystallography Open Database"}, "ground_state": {"method": "r²SCAN", "program": "our DFT code", "energy_above_hull_meV_per_atom": 22, "magnetic_order": "none"}, "notes_on_the_results": {"notes": ["The imaginary modes weren't calculated again with more k-points, although too few can make one where the bands are steep.", "There are imaginary modes at 4 of the 12 wavevectors that were calculated. The lowest calculated mode is 100i cm⁻¹ at A. It has 100% of its kinetic energy on Zn, and moves the atoms mostly along c. Zn moves furthest. So the crystal, as calculated, would distort at 0 K, unless zero-point motion prevents it. Heat can make such a structure stable, which harmonic phonons can't show.", "The sums over the modes don't count as values, since they need every mode to be real. With every imaginary mode, which is 4.8% of all, taken as a real one of the same size, the sums over the zone give a mean frequency of 110 cm⁻¹, a zero-point energy of 20.5 meV per atom, and at 298 K an entropy of 44.4 and a heat capacity of 24.3 J/(K·mol of atoms).", "The remaining notes are on the crystal's structure and ground state.", "The crystal lies 22 meV per atom above another structure of this formula, one built by analogy with a form of ThHg₂, in space group P6_3/mmc."]}, "run_times": {"this_property": ["Our DFT code, r²SCAN single point (3 atoms, 3,072 k-points): 10 s on 4 vCPUs (Intel Xeon).", "Our DFT code, r²SCAN single point, 26 runs: from 33 s (3 atoms, 3,072 k-points) to 4.0 min (12 atoms, 768 k-points) on 16 vCPUs, summing to 50 min.", "phonopy, phonon spectrum and thermal properties from given force constants (3 atoms): 1 s on 4 vCPUs (AMD EPYC).", "phonopy, phonon density of states from given force constants (3 atoms): 1 s on 4 vCPUs (AMD EPYC).", "phonopy, phonon dispersion from given force constants (3 atoms): 1 s on 4 vCPUs (AMD EPYC).", "Together these used 13 vCPU-hours."]}}